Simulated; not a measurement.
{"material": "amorphous La₀.₉Zr₀.₁O₁.₅₅ on GaN", "family": "amorphous insulators on GaN and silicon carbide", "design": {"channel": "GaN", "host": "La", "guest": "Zr", "share": 0.1, "nitrogen": 0}, "what": "one cell of amorphous La₀.₉Zr₀.₁O₁.₅₅", "formula": "La32Zr4O56", "method": "Quenched from the melt with the learned potential PET-MAD, which also gave the vibrations, and relaxed with its cell in r²SCAN (our DFT code). The gap with vibrations is from one snapshot, so its difference from the gap at rest is noisy. A gap is at Γ. It passes over one filled level for every 20 anions, and up to as many empty ones that are spread over fewer than ten atoms. The optical permittivity is from r²SCAN in VASP.", "check_against_measurements": {"summary": "Barriers for holes were compared with 18 photoemission values from three groups, mostly of simple oxides on GaN. A change of insulator within one group's values was 0.63 eV off, against 1.03 eV for predicting no change, but among the metal oxides alone it was hardly better than predicting no change. Barriers for electrons failed the same check (1.6 eV off, no better than no change), and oxynitrides, the interface's own dipole and the other properties are unchecked.", "properties": {"barrier for holes": {"bar": "missed, with an error in a change of 0.63 eV, where 0.5 was allowed and predicting no change gives 1.03", "least_change_taken_as_resolved": "0.65 eV"}}, "failed": {"barrier for electrons": "an error in a change of 1.63 eV, against a bar of 0.50 and 1.60 for predicting no change"}}, "known_limit": "Against 12 measured cases on GaN and SiC, ten of this method's conduction edges were within about 0.8 eV, as often high as low. MgO's was about 3 eV too low, and that of an oxide of Al and Ti 1.5 eV too high. So a change in the barrier for electrons between insulators was no better than predicting none.", "caveats": ["By our own rule, a cell is partly crystallised if its cations' strongest Bragg peak is over half a perfect crystal's. Glassy ones have 0.15 to 0.4 of it, and some lie between.", "The hybrid's gaps of these glasses can miss those of real films by about 2 eV either way. Silica's is 9.9 eV against a measured 8.9 (Afanas'ev and Stesmans, 2000), and MgO's barriers on GaN are 2.3 eV for holes and 0.1 for electrons, against a measured 1.2 and 2.8 (Supardan and colleagues, 2019)."], "quench_ps": 13.8, "partly_crystallised": false, "density_g_cm3": 6.049, "optical_permittivity_zz": 4.198, "gap_ev": {"r2scan": 4.115, "hse06": 5.117, "dielectric_dependent_pbe0": 5.762, "dielectric_dependent_pbe0_with_vibrations": 5.04}, "cations": {"La": {"anions_around": 6.75, "median_bond_angstrom": 2.489}, "Zr": {"anions_around": 6.0, "median_bond_angstrom": 2.099}}, "largest_force_left_ev_angstrom": 0.031, "structure_from_learned_potential": {"lattice_angstrom": [[11.735, 0.0, 0.0], [0.0, 11.735, 0.0], [0.0, 0.0, 11.735]], "sites_fractional": [["La", 0.7663, 0.0767, 0.0088], ["La", 0.7058, 0.3976, 0.9234], ["O", 0.0123, 0.6203, 0.481], ["O", 0.3997, 0.25, 0.3027], ["La", 0.3087, 0.8767, 0.6832], ["O", 0.0796, 0.4181, 0.1342], ["La", 0.2961, 0.6892, 0.3297], ["O", 0.9468, 0.883, 0.06], ["La", 0.9904, 0.3792, 0.7448], ["La", 0.0257, 0.0586, 0.2079], ["O", 0.4902, 0.7779, 0.0513], ["O", 0.6398, 0.1271, 0.6046], ["La", 0.9245, 0.6468, 0.8894], ["Zr", 0.0402, 0.9178, 0.9088], ["O", 0.8474, 0.3669, 0.6024], ["O", 0.3717, 0.6016, 0.5225], ["O", 0.252, 0.6976, 0.1145], ["La", 0.2405, 0.5778, 0.9117], ["O", 0.5789, 0.7531, 0.6852], ["O", 0.9309, 0.8608, 0.7931], ["Zr", 0.0961, 0.7726, 0.1179], ["O", 0.4465, 0.9185, 0.8381], ["O", 0.6516, 0.1145, 0.1775], ["O", 0.3237, 0.4358, 0.7611], ["O", 0.3128, 0.688, 0.7694], ["O", 0.8853, 0.1825, 0.1363], ["O", 0.0226, 0.1843, 0.6444], ["O", 0.099, 0.7628, 0.2937], ["Zr", 0.4306, 0.3578, 0.8774], ["O", 0.5666, 0.2392, 0.931], ["La", 0.4966, 0.2191, 0.124], ["La", 0.9903, 0.2968, 0.0093], ["La", 0.8784, 0.0907, 0.7323], ["La", 0.5439, 0.9234, 0.2016], ["La", 0.5752, 0.7227, 0.4282], ["La", 0.5509, 0.5923, 0.1143], ["O", 0.6443, 0.3934, 0.119], ["O", 0.1273, 0.2803, 0.8563], ["O", 0.1254, 0.3945, 0.5873], ["La", 0.7684, 0.8125, 0.6682], ["O", 0.6943, 0.904, 0.0641], ["La", 0.1812, 0.5872, 0.6053], ["La", 0.8105, 0.7751, 0.1601], ["O", 0.1975, 0.9581, 0.8362], ["O", 0.6233, 0.9641, 0.3963], ["O", 0.7798, 0.7469, 0.4805], ["O", 0.6141, 0.2944, 0.4039], ["O", 0.0866, 0.5553, 0.7858], ["O", 0.8964, 0.4563, 0.9153], ["La", 0.0327, 0.538, 0.2775], ["La", 0.9951, 0.2724, 0.47], ["O", 0.2212, 0.4871, 0.3363], ["O", 0.6105, 0.5247, 0.5225], ["O", 0.8149, 0.2403, 0.8591], ["O", 0.4484, 0.5214, 0.9474], ["O", 0.1095, 0.1816, 0.3385], ["O", 0.8424, 0.1601, 0.3932], ["O", 0.7225, 0.659, 0.9914], ["O", 0.8371, 0.6321, 0.7064], ["La", 0.8259, 0.5516, 0.5191], ["O", 0.7032, 0.9825, 0.8266], ["O", 0.642, 0.7364, 0.2462], ["La", 0.6531, 0.3239, 0.5988], ["La", 0.6131, 0.8109, 0.9022], ["Zr", 0.786, 0.005, 0.4202], ["O", 0.8897, 0.9222, 0.3144], ["O", 0.3675, 0.205, 0.8096], ["O", 0.343, 0.309, 0.0251], ["O", 0.1057, 0.7461, 0.94], ["O", 0.1787, 0.7915, 0.5537], ["La", 0.2582, 0.2607, 0.6571], ["O", 0.9679, 0.6533, 0.1198], ["La", 0.5304, 0.0858, 0.7711], ["O", 0.4258, 0.8304, 0.344], ["La", 0.754, 0.2932, 0.2657], ["O", 0.889, 0.4228, 0.3548], ["O", 0.1559, 0.938, 0.0792], ["O", 0.574, 0.4109, 0.7698], ["O", 0.131, 0.1842, 0.0998], ["La", 0.2229, 0.3101, 0.2247], ["La", 0.2349, 0.1391, 0.9459], ["La", 0.3284, 0.8702, 0.9935], ["La", 0.0072, 0.8137, 0.4656], ["O", 0.4669, 0.584, 0.2912], ["La", 0.445, 0.4272, 0.4101], ["O", 0.9753, 0.0754, 0.9144], ["O", 0.3897, 0.0464, 0.6134], ["O", 0.4292, 0.2938, 0.5612], ["O", 0.4089, 0.034, 0.0797], ["La", 0.4888, 0.1216, 0.4589], ["O", 0.8669, 0.9608, 0.5631], ["La", 0.4804, 0.5805, 0.6924]]}, "structure_after_r2scan": {"lattice_angstrom": [[12.154, 0.025, 0.081], [0.025, 10.789, -0.242], [0.081, -0.242, 11.951]], "sites_fractional": [["La", 0.7381, 0.1065, 0.0107], ["La", 0.7195, 0.4272, 0.9135], ["O", 0.9945, 0.6454, 0.4869], ["O", 0.3741, 0.2269, 0.3196], ["La", 0.3348, 0.8398, 0.6565], ["O", 0.9906, 0.332, 0.3282], ["La", 0.2877, 0.7098, 0.3179], ["O", 0.9596, 0.8414, 0.0517], ["La", 0.9962, 0.3729, 0.7412], ["La", 0.0092, 0.0421, 0.1811], ["O", 0.4966, 0.776, 0.0464], ["O", 0.6288, 0.0785, 0.5925], ["La", 0.9223, 0.6795, 0.868], ["Zr", 0.0804, 0.9234, 0.9142], ["O", 0.8533, 0.3751, 0.5967], ["O", 0.3663, 0.5951, 0.5423], ["O", 0.2635, 0.6849, 0.1051], ["La", 0.2261, 0.5445, 0.8846], ["O", 0.5262, 0.7874, 0.6089], ["O", 0.9691, 0.8785, 0.795], ["Zr", 0.1031, 0.7377, 0.1042], ["O", 0.4842, 0.8992, 0.8316], ["O", 0.6313, 0.1303, 0.1725], ["O", 0.3527, 0.4342, 0.763], ["O", 0.3347, 0.6979, 0.7997], ["O", 0.8732, 0.1957, 0.1319], ["O", 0.0406, 0.1722, 0.675], ["O", 0.0907, 0.767, 0.2756], ["Zr", 0.4643, 0.3617, 0.8744], ["O", 0.579, 0.2329, 0.938], ["La", 0.4834, 0.2442, 0.1423], ["La", 0.9889, 0.3217, 0.0243], ["La", 0.9002, 0.0701, 0.7597], ["La", 0.5453, 0.9286, 0.1854], ["La", 0.5653, 0.7262, 0.411], ["La", 0.5223, 0.577, 0.1132], ["O", 0.6543, 0.4082, 0.109], ["O", 0.1372, 0.337, 0.8929], ["O", 0.1613, 0.3377, 0.5356], ["La", 0.6976, 0.8679, 0.6518], ["O", 0.7062, 0.8996, 0.0652], ["La", 0.1733, 0.5633, 0.5572], ["La", 0.8088, 0.744, 0.1622], ["O", 0.2244, 0.9723, 0.8451], ["O", 0.6183, 0.9598, 0.3715], ["O", 0.7508, 0.792, 0.4782], ["O", 0.5963, 0.3063, 0.3768], ["O", 0.0917, 0.554, 0.7393], ["O", 0.9117, 0.4721, 0.8931], ["La", 0.0068, 0.5403, 0.3055], ["La", 0.971, 0.211, 0.4883], ["O", 0.2003, 0.5043, 0.3539], ["O", 0.6107, 0.5244, 0.5295], ["O", 0.843, 0.2403, 0.88], ["O", 0.541, 0.5411, 0.905], ["O", 0.0802, 0.0744, 0.3683], ["O", 0.7938, 0.1736, 0.4121], ["O", 0.7605, 0.6468, 0.9905], ["O", 0.7612, 0.6879, 0.7352], ["La", 0.8101, 0.583, 0.5305], ["O", 0.7141, 0.9877, 0.8282], ["O", 0.6318, 0.7258, 0.2255], ["La", 0.6617, 0.2963, 0.5665], ["La", 0.6367, 0.7864, 0.9115], ["Zr", 0.7733, 0.9885, 0.4156], ["O", 0.876, 0.9223, 0.2976], ["O", 0.3741, 0.2024, 0.8326], ["O", 0.3869, 0.3873, 0.024], ["O", 0.1187, 0.7297, 0.9264], ["O", 0.1995, 0.7886, 0.5114], ["La", 0.2761, 0.2358, 0.6648], ["O", 0.0099, 0.5808, 0.1106], ["La", 0.5304, 0.0854, 0.7755], ["O", 0.4178, 0.8623, 0.3483], ["La", 0.7555, 0.3231, 0.2679], ["O", 0.8157, 0.5325, 0.3347], ["O", 0.1622, 0.9305, 0.0729], ["O", 0.5951, 0.3664, 0.748], ["O", 0.1327, 0.2249, 0.1366], ["La", 0.1861, 0.2763, 0.3215], ["La", 0.2419, 0.1612, 0.9783], ["La", 0.3403, 0.848, 0.9668], ["La", 0.0348, 0.863, 0.4536], ["O", 0.4475, 0.5804, 0.2937], ["La", 0.4368, 0.4203, 0.4218], ["O", 0.0238, 0.0942, 0.9506], ["O", 0.3686, 0.0433, 0.6157], ["O", 0.4412, 0.2765, 0.5635], ["O", 0.4003, 0.061, 0.0686], ["La", 0.4679, 0.0817, 0.4524], ["O", 0.8799, 0.9959, 0.5535], ["La", 0.4949, 0.5745, 0.6899]]}, "run_times": ["r²SCAN and HSE06 on the channel's crystal in our DFT code (4 atoms): 11 s on 16 vCPUs (Intel Xeon).", "melt, quench and vibrations of the glass with PET-MAD, 6 runs (92 atoms): 1,346 to 2,226 s each on 4 vCPUs (AMD EPYC).", "r²SCAN relaxation of the glass in our DFT code, 6 runs (92 atoms): 296 to 988 s each on 16 vCPUs (AMD EPYC, Intel Xeon).", "levels of the glass in our DFT code, once with HSE06 and twice with dielectric-dependent PBE0, 6 runs (92 atoms): 270 to 587 s each on 16 vCPUs (AMD EPYC, Intel Xeon).", "melt and quench of the insulator on the channel with PET-MAD, 10 runs (274 atoms): 1,052 to 1,967 s each on 16 vCPUs (AMD EPYC).", "r²SCAN relaxation of the stack in our DFT code, 10 runs (364 atoms): 692 to 1,546 s each on 16 vCPUs (AMD EPYC, Intel Xeon)."]}